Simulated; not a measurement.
{"formula": "Hf3IrGa3", "space_group": "Cmcm", "property": "Mössbauer parameters", "of": {"nucleus": "193Ir"}, "method": {"name": "r²SCAN", "program": "dft", "known_error": "These runs use's own PAW data, which differ from the ground state's."}, "notes": ["Spin–orbit coupling is left out, which can move the gradients at and beside Hf and Ir. In our tests it moved some heavy elements' by next to nothing, and Bi's in Bi₂Se₃ by over half.", "The line was fitted to shifts from −2.26 to +0.26 mm/s, so one outside that range may be further off."], "structure": {"cell": {"a": 3.761, "b": 10.012, "c": 13.063}, "sites": [["Hf", "4c", 0, 0.0096, 0.25], ["Hf", "8f", 0, 0.3099, 0.0975], ["Ir", "4a", 0, 0, 0], ["Ga", "4c", 0, 0.7411, 0.25], ["Ga", "8f", 0, 0.4086, 0.6034]], "relaxed_in": "r²SCAN", "starting_structure": "a calculated one from the Alexandria database"}, "values": {"sites": {"Ir": {"isomer_shift_mm_per_s": 0.38, "quadrupole_splitting_mm_per_s": -1.91, "Vzz_1e21_V_per_m2": -12.3, "asymmetry": 0.11, "Vzz_axis": "at 78° to its shortest bond (to Ga)"}}}, "ground_state": {"method": "r²SCAN", "program": "dft", "energy_above_hull_meV_per_atom": 89, "magnetic_order": "none"}, "notes_on_the_results": {"notes": ["The parameters are for atoms at rest. Velocities are for the γ ray of 73 keV. The splitting has the sign of eQVzz, for the ground level's tabulated quadrupole moment Q of +751 mb (Stone, IAEA, INDC(NDS)-0833, 2021).", "By Löwdin's projections in the DFT code, Ir's d orbitals hold 7.94 electrons, and dxy + dx²−y² − (dxz + dyz)/2 − dz² is −0.08, with z along the axis of Vzz. These counts move charge from anions to cations, so they compare only between sites with like neighbours, and to about 0.03 electron. A positive imbalance makes Vzz more positive, but uneven p orbitals, which aren't counted, often outweigh it.", "The isomer shift is against Ir metal, from the density at the nucleus by a straight line that is fitted to the measured shifts of 7 sites. So few sites make the known error itself unsure, and five of them are complex ions, which we calculated in salts of our own choice."]}, "run_times": {"this_property": ["r²SCAN single point with electric field gradients (14 atoms, 864 k-points): 91 s on 4 vCPUs (Intel Xeon).", "r²SCAN single point with electric field gradients on a coarser k-mesh as a check (14 atoms, 450 k-points): 48 s on 4 vCPUs (Intel Xeon).", "r²SCAN single point (14 atoms, 450 k-points): 62 s on 16 vCPUs (Intel Xeon).", "Together these used 26 vCPU-minutes."]}}